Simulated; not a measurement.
{"subject": "Segregation of Mo to the coincidence interface of Ru(0001) with TiN(001)", "series": ["Guests at the coincidence interface of Ru(0001) with TiN(001), in which the guest changes", "Mo at the interfaces of Ru (hcp), in which the other material or the faces that meet changes"], "method": "Plane-wave PAW r²SCAN, at a cutoff of 510 eV, with no spin–orbit coupling, zero-point energy or entropy. The periodic cell has 184 sites and one guest for every 1.01 nm² of the interface, 9.8 Å from its images. Its size is fixed, and its second interface, whose atoms are held, is 12.9 Å away across the Ru. The learned potential PET-MAD proposed forms at the interface from 47 starts. r²SCAN relaxed 10 of those forms, mostly the likeliest to be lowest. The perfect crystal, in a cell of 96 sites, was searched likewise. The starts had the guest both on sites and in holes, and an atom that it replaces goes to the perfect crystal. A guest beside a vacancy wasn't tried, and a large one may lie lower there. Nor was it tried on the sites of the TiN or inside that, where it may lie lower. Relaxations ran to 0.015 eV/Å, looser than the program's default, on 4 k-points with a Gaussian smearing of 0.25 eV. Each energy is a single point on 26 k-points, at a smearing of 0.15 eV, with a search for lower electronic states, extrapolated to no smearing. In those the program solves a few k-points and interpolates to the rest, which isn't its default, and the search's trials take a coarser mesh. The other cells' meshes are about as dense. The other methods are such single points on r²SCAN's lowest structures, scaled to their own volume of Ru: PBEsol (480 eV, lengths × 0.9954) and RPBE (480 eV, lengths × 1.0116). Neighbours are an element's atoms up to 1.25 times as far as its nearest. A segregation energy is a form's energy less that of the guest's lowest form in the perfect crystal, so a negative one means that the interface binds it. Whether the guest would dissolve or precipitate isn't tested.", "known_errors": "In our tests on 6 cases at interfaces, twice the area moved the lowest segregation energy by 0.04 eV on average (8% of the mean size, and at most 0.11 eV), and the change in the work of separation by 0.07 eV on average (8% of the mean size, and at most 0.18 eV). Harder searches on other potentials found a form over 0.05 eV lower, in the bulk or at the interface, in none of 20 random cases, and on the faces in 4 of 20. None of those tests had a compound wire or SiO2. ", "lab_check": "Too few measurements could be compared to pass or fail our segregation energies at interfaces. Against the only one, a loosely measured enthalpy at Al's interface with Al₂O₃, r²SCAN bound the guest too weakly, by 57% of the measured size.", "clean_interface": {"method": "r²SCAN", "surface_cells_of_wire_and_partner": [16, 11], "angle_between_their_shortest_lattice_vectors_deg": 4.3, "wire_strain_percent": 0, "partner_principal_strains_percent": [3.1, -0.2], "wire_thickness_A": 12.9, "partner_thickness_A": 8.6, "wire_atoms_in_a_full_layer": 16, "wire_atoms_added_at_the_interface": 0, "wires_outer_layers": [{"atoms": 16, "spacing_from_the_partners_first_layer_A": 2.24}], "pairs_across_the_interface": {"Ru-N": {"shortest_A": 2.16, "within_2.6_A": {"pairs_per_nm2": 9.9, "mean_A": 2.26}}, "Ru-Ti": {"shortest_A": 2.44, "within_3.67_A": {"pairs_per_nm2": 48.4, "mean_A": 3.01}}}, "work_of_separation_J_m2": 2.11, "work_of_parting_one_layer_within_the_wire_J_m2": 4.99, "found_by": "learned potentials' searches over translations and the number of the wire's atoms, with the lowest forms relaxed in r²SCAN. The orientation and termination were chosen, and the interface was kept sharp."}, "in_the_perfect_crystal": [{"form": "in place of Ru", "r²SCAN": {"site_without_the_guest": {"neighbours": "12 Ru at a mean 2.67 Å", "Voronoi_volume_A3": 13.5}, "guest_to_neighbours_A": {"Ru": [2.65, 2.65, 2.65, 2.65, 2.65, 2.65, 2.72, 2.72, 2.72, 2.72, 2.72, 2.72]}, "guest_Voronoi_volume_A3": 13.7, "largest_move_of_the_host_A": 0.02, "guest_Bader_charge_e": 0.85, "guest_Hirshfeld_moment_muB": 0.0}, "PBEsol": {"guest_Hirshfeld_moment_muB": 0.0}, "RPBE": {"guest_Hirshfeld_moment_muB": 0.0}}], "at_the_interface": [{"form": "in place of Ru, 3.1 Å from the plane", "such_places_per_nm2": 0.99, "r²SCAN": {"site_without_the_guest": {"neighbours": "12 Ru at a mean 2.70 Å", "Voronoi_volume_A3": 13.9}, "guest_to_neighbours_A": {"Ru": [2.65, 2.69, 2.7, 2.7, 2.7, 2.71, 2.71, 2.71, 2.72, 2.72, 2.73, 2.76]}, "guest_Voronoi_volume_A3": 14.0, "largest_move_of_the_host_A": 0.03, "guest_Bader_charge_e": 0.86, "guest_Hirshfeld_moment_muB": 0.0, "segregation_energy_eV": -0.33}, "PBEsol": {"guest_Hirshfeld_moment_muB": 0.0}, "RPBE": {"guest_Hirshfeld_moment_muB": 0.0}}, {"form": "in place of Ru, 3.2 Å from the plane", "such_places_per_nm2": 0.99, "r²SCAN": {"site_without_the_guest": {"neighbours": "12 Ru at a mean 2.70 Å", "Voronoi_volume_A3": 13.9}, "guest_to_neighbours_A": {"Ru": [2.61, 2.66, 2.69, 2.69, 2.7, 2.7, 2.71, 2.72, 2.72, 2.73, 2.76, 2.79]}, "guest_Voronoi_volume_A3": 14.0, "largest_move_of_the_host_A": 0.03, "guest_Bader_charge_e": 0.86, "guest_Hirshfeld_moment_muB": 0.0, "segregation_energy_eV": -0.33}}, {"form": "in place of Ru, 3.2 Å from the plane", "such_places_per_nm2": 0.99, "r²SCAN": {"site_without_the_guest": {"neighbours": "12 Ru at a mean 2.68 Å", "Voronoi_volume_A3": 13.6}, "guest_to_neighbours_A": {"Ru": [2.51, 2.64, 2.67, 2.69, 2.69, 2.72, 2.72, 2.72, 2.72, 2.74, 2.76, 2.77]}, "guest_Voronoi_volume_A3": 13.8, "largest_move_of_the_host_A": 0.04, "guest_Bader_charge_e": 0.88, "guest_Hirshfeld_moment_muB": 0.0, "segregation_energy_eV": -0.29}}, {"form": "in place of Ru, 3.2 Å from the plane (the roomiest site)", "such_places_per_nm2": 0.99, "r²SCAN": {"site_without_the_guest": {"neighbours": "12 Ru at a mean 2.69 Å", "Voronoi_volume_A3": 13.9}, "guest_to_neighbours_A": {"Ru": [2.62, 2.67, 2.67, 2.69, 2.69, 2.7, 2.72, 2.73, 2.73, 2.74, 2.74, 2.77]}, "guest_Voronoi_volume_A3": 14.0, "largest_move_of_the_host_A": 0.04, "guest_Bader_charge_e": 0.86, "guest_Hirshfeld_moment_muB": 0.0, "segregation_energy_eV": -0.29}}, {"form": "in place of Ru, 3.2 Å from the plane", "such_places_per_nm2": 0.99, "r²SCAN": {"site_without_the_guest": {"neighbours": "12 Ru at a mean 2.67 Å", "Voronoi_volume_A3": 13.5}, "guest_to_neighbours_A": {"Ru": [2.52, 2.64, 2.65, 2.68, 2.7, 2.7, 2.7, 2.71, 2.72, 2.72, 2.73, 2.75]}, "guest_Voronoi_volume_A3": 13.7, "largest_move_of_the_host_A": 0.04, "guest_Bader_charge_e": 0.88, "guest_Hirshfeld_moment_muB": 0.0, "segregation_energy_eV": -0.28}}, {"form": "in place of Ru, 1.0 Å from the plane", "such_places_per_nm2": 0.99, "r²SCAN": {"site_without_the_guest": {"neighbours": "1 N at a mean 2.16 Å, 9 Ru at a mean 2.76 Å and 3 Ti at a mean 2.89 Å", "Voronoi_volume_A3": 13.8}, "guest_to_neighbours_A": {"N": [2.18], "Ru": [2.66, 2.66, 2.68, 2.7, 2.73, 2.76, 2.78, 2.83, 2.85], "Ti": [2.87, 2.97, 3.14, 3.41]}, "guest_Voronoi_volume_A3": 13.9, "largest_move_of_the_host_A": 0.07, "guest_Bader_charge_e": 0.83, "guest_Hirshfeld_moment_muB": 0.0, "segregation_energy_eV": -0.26}}, {"form": "in place of Ru, 3.4 Å from the plane (the tightest site)", "such_places_per_nm2": 0.99, "r²SCAN": {"site_without_the_guest": {"neighbours": "12 Ru at a mean 2.65 Å", "Voronoi_volume_A3": 13.1}, "guest_to_neighbours_A": {"Ru": [2.52, 2.52, 2.58, 2.62, 2.64, 2.68, 2.7, 2.71, 2.72, 2.72, 2.76, 2.78]}, "guest_Voronoi_volume_A3": 13.3, "largest_move_of_the_host_A": 0.05, "guest_Bader_charge_e": 0.87, "guest_Hirshfeld_moment_muB": 0.0, "segregation_energy_eV": -0.11}}], "lowest_form": {"segregation_energy_eV": {"r²SCAN": -0.33, "PBEsol": -0.32, "RPBE": -0.3}, "agreement": "The methods agree on the sign. In r²SCAN, PBEsol and RPBE the interface binds the guest. They span 0.03 eV, or 9% of the largest."}, "cohesion": {"method": "The cell is parted between its two materials by 13 Å of vacuum, with a dipole correction, and relaxed. The change in the work of separation is the guest's energy on the faces less that in its lowest form at the interface (Rice and Wang's measure), so a positive one strengthens it and a negative one embrittles it. This is ideal brittle parting, with no plasticity, and it matters only as far as the guest gathers there. r²SCAN relaxed 4 of the potential's forms on the faces. The two materials stay joined at the cell's second interface.", "lab_check": "This sort missed its lab check, of the sign of a guest's effect on adhesion. With the guest in the lowest form that counted on either face, r²SCAN (in some cases r²SCAN+rVV10) had the right sign in 12 of 13 cases where it lowers a measured adhesion, and in 6 of 11 where it raises one (3 of 11 before we found values on oxides' faces unsound, and stopped counting them). With the guest kept on the wire's face those were 9 of 13 and 9 of 11. Most of the measurements are loose, and a bare face can be far more reactive than a real one.", "with_the_guest_on_the_face_of_the_wire": {"form": "in place of Ru, 2.0 Å beneath the outermost plane of the face of Ru", "r²SCAN": {"site_without_the_guest": {"neighbours": "12 Ru at a mean 2.66 Å", "Voronoi_volume_A3": 13.3}, "guest_to_neighbours_A": {"Ru": [2.56, 2.56, 2.56, 2.68, 2.69, 2.69, 2.71, 2.71, 2.72, 2.72, 2.72, 2.72]}, "guest_Voronoi_volume_A3": 13.4, "largest_move_of_the_host_A": 0.02, "guest_Bader_charge_e": 0.92, "guest_Hirshfeld_moment_muB": 0.0, "change_in_work_function_eV": -0.05, "segregation_energy_eV": -0.43}, "PBEsol": {"guest_Hirshfeld_moment_muB": 0.0}, "RPBE": {"guest_Hirshfeld_moment_muB": 0.0}, "change_in_work_of_separation_eV_per_guest": {"r²SCAN": -0.1, "PBEsol": -0.07, "RPBE": -0.09}, "at_this_coverage": {"r²SCAN": {"J_m2": -0.02, "percent_of_the_clean_work": -0.7}}, "agreement": "The methods agree on the sign. In r²SCAN, PBEsol and RPBE it lowers the work of separation of the interface. They span 0.03 eV, or 30% of the largest."}, "with_the_guest_on_the_face_of_the_other_material": {"form": "added, 1.5 Å beyond the outermost plane of the face of TiN", "r²SCAN": {"guest_to_neighbours_A": {"N": [2.05, 2.05], "Ti": [2.44, 2.44]}, "largest_move_of_the_host_A": 0.26, "guest_Bader_charge_e": 0.38, "guest_Hirshfeld_moment_muB": 1.65, "change_in_work_function_eV": 0.05, "segregation_energy_eV": 4.17}, "PBEsol": {"guest_Hirshfeld_moment_muB": 0.86}, "RPBE": {"guest_Hirshfeld_moment_muB": 1.31}, "change_in_work_of_separation_eV_per_guest": {"r²SCAN": 4.5, "PBEsol": 4.72, "RPBE": 4.34}, "at_this_coverage": {"r²SCAN": {"J_m2": 0.71, "percent_of_the_clean_work": 33.7}}, "agreement": "The methods agree on the sign. In r²SCAN, PBEsol and RPBE it raises the work of this parting, which isn't the easiest. They span 0.38 eV, or 8% of the largest."}}, "structure": {"about": "The lowest form at the interface, relaxed in r²SCAN, in Å, from the guest outwards. The interface is normal to z.", "cell": [[-2.704, 9.368, 0.0], [-10.817, 0.0, 0.0], [-0.429, -0.502, 21.452]], "atoms": "Mo 0.00 0.00 0.00; Ru -1.37 0.68 2.16; Ru 1.36 -2.33 -0.04; Ru 1.39 0.94 2.11; Ru -0.01 -1.54 -2.21; Ru 2.70 0.04 -0.05; Ru -1.38 -2.33 -0.07; Ru 1.34 0.80 -2.21; Ru -2.71 0.01 -0.11; Ru -1.36 2.35 -0.06; Ru -1.35 0.81 -2.22; Ru 0.03 -1.71 2.13; Ru 1.35 2.41 -0.07; Ru 2.72 -1.43 2.15; Ru 0.04 3.20 1.97; Ru 2.68 -1.53 -2.21; Ru -2.84 -1.56 2.01; Ru -2.68 -1.53 -2.28; Ru -0.02 3.13 -2.23; Ti 0.68 -0.36 4.28; Ru -0.03 0.01 -4.36; N -1.37 0.14 4.28; Ru -4.11 0.81 1.83; Ru 1.42 -3.91 1.98; Ru 4.02 -2.31 -0.11; Ru -2.75 3.07 2.15; Ru 4.14 0.85 1.96; Ru -0.01 -4.67 -0.09; Ru 4.03 2.35 -0.20; Ru 1.34 -3.88 -2.23; Ru -1.33 -3.86 -2.26; Ru -4.04 -2.33 -0.25; Ru -4.03 2.36 -0.20; Ru 4.04 0.80 -2.27; Ru -1.47 -3.94 2.12; Ru -2.69 3.16 -2.24; Ru 2.69 3.15 -2.25; Ru -4.04 0.80 -2.31; N 1.07 1.70 4.28; Ru 2.81 3.21 2.14; N 0.32 -2.43 4.29; Ti -1.02 2.25 4.28; Ti -1.71 -2.10 4.27; Ru 1.33 -2.32 -4.35; Ru 2.70 0.02 -4.35; Ru 1.34 2.37 -4.35; N 2.78 -0.87 4.27; Ru -1.38 2.34 -4.40; Ru -1.37 -2.32 -4.44; Ru -2.71 0.01 -4.44; Ru -2.68 -4.66 -0.25; Ru 2.71 -4.65 -0.09; Ru 5.40 0.01 -0.24; Ti 3.11 1.35 4.26; Ti -3.42 0.43 4.22; Ti 2.41 -2.98 4.30; Ru -4.04 -3.88 1.73; N -3.08 2.67 4.25; N -3.81 -1.62 4.20; Ti 1.38 3.85 4.29; Ru 5.43 -1.53 1.80; Ru 4.10 -3.82 2.16; Ru 4.04 -3.87 -2.24; Ru 5.40 -1.55 -2.30; Ru -4.06 -3.89 -2.32; N -0.66 4.32 4.33; Ti 0.01 -4.58 4.27; N -2.08 -4.16 4.23; Ru 4.06 -2.32 -4.38; Ru -0.01 4.71 -4.34; N 0.70 -0.36 6.37; Ru -4.05 -2.32 -4.44; Ru 4.06 2.35 -4.42; Ru -4.06 2.36 -4.42; N 3.46 3.44 4.22; Ti 4.81 -1.15 4.21; Ru -5.42 3.15 1.74; Ti -1.39 0.09 6.36; Ru 1.33 0.80 -6.40; Ru -5.41 3.13 -2.31; Ti 1.06 1.73 6.39; Ru -0.02 -1.54 -6.54; Ru -1.35 0.80 -6.58; N -1.02 2.20 6.38; Ti 0.33 -2.46 6.39; N -1.76 -2.06 6.35; Ru 2.71 4.71 -4.40; Ru -2.73 4.70 -4.41; Ru 5.42 0.01 -4.44; Ti 2.79 -0.83 6.37; Ti -4.29 -3.72 4.15; N 4.47 -3.40 4.25; N -5.60 0.91 4.20; Ru 2.70 -1.53 -6.42; Ru 5.38 -4.67 -0.17; Ru -0.04 3.14 -6.40; N 3.16 1.33 6.35; N -3.49 0.49 6.32; Ti -5.12 3.00 4.17; Ru -2.72 -1.52 -6.65; N 2.42 -2.93 6.37; Ti -3.11 2.62 6.34; Ti -3.85 -1.66 6.33; N 1.43 3.88 6.37; Ru 1.31 -3.89 -6.45; Ru 2.72 3.15 -6.48; Ru 4.08 0.79 -6.54; Ti -0.66 4.33 6.40; Ru -1.36 -3.86 -6.59; Ru -2.71 3.15 -6.57; Ru -4.07 0.80 -6.62; N -0.04 -4.61 6.36; Ti -2.14 -4.22 6.31; Ti 3.53 3.49 6.31; N 4.88 -1.22 6.32; Ru -5.40 4.70 -4.42; N -4.22 -3.77 6.30; Ti 4.51 -3.36 6.35; Ti -5.58 0.93 6.32; Ti 0.70 -0.35 8.48; Ru 4.07 -3.87 -6.45; N -1.39 0.06 8.47; Ru 0.13 0.04 -8.66; Ru -4.07 -3.91 -6.59; Ru 5.42 -1.57 -6.60; N -5.21 3.04 6.29; N 1.07 1.77 8.51; Ru 1.32 2.37 -8.38; Ti -1.02 2.21 8.50; Ru 2.67 0.01 -8.45; N 0.33 -2.50 8.49; Ti -1.76 -2.10 8.44; Ru 1.39 -2.32 -8.48; N 2.79 -0.79 8.49; Ru -5.43 3.12 -6.56; Ti -3.48 0.45 8.42; Ti 3.16 1.35 8.46; Ru -1.25 2.41 -8.76; Ru -1.37 -2.18 -8.81; Ru -2.75 0.16 -8.77; Ti 2.42 -2.94 8.48; N -3.12 2.61 8.45; N -3.85 -1.64 8.43; Ti 1.43 3.87 8.49; N -0.65 4.31 8.52; Ru 0.00 4.69 -8.39; Ti -0.05 -4.63 8.47; N -2.13 -4.20 8.43; Ru 3.95 -2.36 -8.61; N 3.53 3.48 8.43; Ti 4.88 -1.18 8.43; Ru -4.14 2.37 -8.63; Ru 4.00 2.30 -8.81; Ru -4.09 -2.46 -8.77; Ti -4.22 -3.74 8.42; N -5.57 0.92 8.43; N 4.51 -3.34 8.46; Ru 2.59 4.64 -8.77; Ru 5.38 -0.08 -8.80; Ti -5.20 3.04 8.41; Ru -2.68 4.79 -8.80; N 0.65 -0.39 10.61; Ti -1.44 0.09 10.55; Ti 1.14 1.71 10.65; N -1.08 2.15 10.59; Ti 0.27 -2.43 10.59; N -1.77 -2.15 10.53; Ti 2.85 -0.86 10.60; N -3.47 0.42 10.54; N 3.19 1.39 10.55; Ru -5.46 4.63 -8.63; N 2.45 -2.92 10.60; Ti -3.16 2.57 10.54; Ti -3.84 -1.65 10.52; N 1.50 3.92 10.58; Ti -0.73 4.37 10.64; N -0.07 -4.68 10.55; Ti -2.13 -4.25 10.54; Ti 3.58 3.51 10.52; N 4.89 -1.14 10.53; Ti -5.57 0.97 10.51; N -4.23 -3.71 10.53; Ti 4.56 -3.36 10.55; N -5.20 3.04 10.50"}, "run_times": ["relaxations with the learned potential PET-MAD, which propose the guest's sites, 3 runs (96 to 184 atoms): 136 to 222 s each on 16 vCPUs (AMD EPYC, Intel Xeon).", "r²SCAN relaxation, 4 runs (96 to 97 atoms): 80 to 563 s each on 8 vCPUs (AMD EPYC, Intel Xeon).", "r²SCAN single point, with a search for lower electronic states, in the DFT code, 2 runs (96 atoms): 664 to 874 s each on 8 vCPUs (AMD EPYC).", "PBEsol stresses of the perfect crystal, for its lattice, in the DFT code (2 atoms): 13 s on 16 vCPUs (AMD EPYC).", "PBEsol single point, with a search for lower electronic states, in the DFT code, 2 runs (96 atoms): 578 to 681 s each on 8 vCPUs (AMD EPYC).", "RPBE stresses of the perfect crystal, for its lattice, in the DFT code (2 atoms): 13 s on 16 vCPUs (AMD EPYC).", "RPBE single point, with a search for lower electronic states, in the DFT code, 2 runs (96 atoms): 578 to 588 s each on 8 vCPUs (AMD EPYC).", "r²SCAN relaxation, 12 runs (184 atoms): 274 to 794 s each on 16 vCPUs (AMD EPYC, Intel Xeon).", "r²SCAN single point, with a search for lower electronic states, in the DFT code, 8 runs (184 atoms): 1,139 to 5,393 s each on 16 vCPUs (AMD EPYC, AMD EPYC 9755, Intel Xeon).", "PBEsol single point, with a search for lower electronic states, in the DFT code, 3 runs (184 to 185 atoms): 33 to 67 s each on one H100.", "PBEsol single point, with a search for lower electronic states, in the DFT code, 2 runs (184 atoms): 29 to 40 s each on one H200.", "RPBE single point, with a search for lower electronic states, in the DFT code, 3 runs (184 to 185 atoms): 39 to 50 s each on one H100.", "RPBE single point, with a search for lower electronic states, in the DFT code, 2 runs (184 atoms): 37 to 39 s each on one H200.", "r²SCAN relaxation (184 atoms): 20 s on one H200.", "r²SCAN relaxation, 6 runs (184 to 185 atoms): 20 to 61 s each on one H100.", "r²SCAN single point, with a search for lower electronic states, in the DFT code (184 atoms): 73 s on one H200.", "r²SCAN single point, with a search for lower electronic states, in the DFT code, 3 runs (184 to 185 atoms): 73 to 114 s each on one H100."]}